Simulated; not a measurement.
{"formula": "La3N2", "space_group": "P-3m1", "property": "phonon-limited electrical resistivity", "method": {"name": "An attempt at harmonic phonons and their coupling to each spin's electrons by linear response in PBEsol, without spin–orbit coupling", "program": "dft", "known_error": "It leaves out magnons and disorder of the spins, and in our tests it gave 0.24 to 0.79 times the measured resistivities of seven magnets that are ordered at 300 K, and Fe's current a polarisation of 21%, against 77% measured in a film (arXiv:2412.20531)."}, "notes": ["It's in PBEsol since we don't run r²SCAN's linear response on magnets."], "caution": "The crystal's structure or ground state is in some doubt; see the notes after the results.", "structure": {"cell": {"a": 3.715, "c": 9.617}, "sites": [["La", "1a", 0, 0, 0], ["La", "2d", "1/3", "2/3", 0.3018], ["N", "2d", "1/3", "2/3", 0.8284]], "relaxed_in": "r²SCAN+rVV10", "starting_structure": "a calculated one from the Open Quantum Materials Database"}, "values": {"resistivity_300K_microohm_cm": null}, "ground_state": {"method": "r²SCAN+rVV10", "program": "dft", "energy_above_hull_meV_per_atom": 3, "magnetic_order": "ferromagnetic", "kind_of_order_is_decided_in_this_method": false}, "notes_on_the_results": {"notes": ["No value is given. PBEsol loses its moments, so the response would be of another state than the ground state's. Either state may be the real one.", "The remaining notes are on the crystal's structure and ground state.", "The magnetic order is undecided, since a rougher run with opposed spins, which are slight within the atomic spheres, ended near or below parallel spins and wasn't followed up. DFT often gives a metal weak moments that the real one lacks, so this one's may not be real."]}, "run_times": {"this_property": ["PBEsol single point, 3 runs (5 atoms): from 5 s (72 k-points, spin-polarised) to 15 s (960 k-points, spin-polarised) on 4 vCPUs (Intel Xeon), summing to 32 s.", "PBEsol relaxation (5 atoms, 400 k-points, spin-polarised, 6 steps): 26 s on 4 vCPUs (Intel Xeon).", "Together these used 3.9 vCPU-minutes."]}}